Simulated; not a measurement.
{"formula": "Ca2MgSi2O7", "space_group": "P2_1/c", "property": "elastic stiffness", "method": {"name": "r²SCAN, from the stresses under strains of about 1% with the atoms relaxed, at 0 K", "program": "dft", "known_error": "In our tests of r²SCAN on semiconductors and insulators without moments, the bulk modulus was typically 6% from the measured one (167 crystals), and the shear modulus 4%, mostly too high (57)."}, "notes": ["The constants are the independent ones, in Voigt's notation, with x along a and y in the plane of a and b.", "The first three moduli are a polycrystal's, as Hill's means of Reuss's and Voigt's bounds, and they give the sound speeds and the Debye temperature. The hydrostatic bulk modulus is a single crystal's, in the limit of zero pressure. The minimum conductivity is Cahill's estimate of what vibrations alone would carry in the same solid fully disordered, at high temperature, and isn't the crystal's.", "An elastically stable crystal can still have unstable vibrations.", "The remaining notes are on the crystal's structure and ground state.", "The gap in r²SCAN is typically 20 to 30% too narrow, by our tests."], "structure": {"cell": {"a": 9.122, "b": 7.71, "c": 9.826, "beta": 121.43}, "sites": [["Ca", "4e", 0.0702, 0.2175, 0.026], ["Ca", "4e", 0.4187, 0.5536, 0.6987], ["Mg", "4e", 0.2155, 0.6052, 0.8882], ["Si", "4e", 0.1607, 0.541, 0.2878], ["Si", "4e", 0.3864, 0.2295, 0.4181], ["O", "4e", 0.0045, 0.0619, 0.6404], ["O", "4e", 0.1426, 0.5512, 0.4442], ["O", "4e", 0.179, 0.7287, 0.2243], ["O", "4e", 0.2503, 0.095, 0.2837], ["O", "4e", 0.3404, 0.0705, 0.8408], ["O", "4e", 0.3745, 0.2266, 0.5759], ["O", "4e", 0.432, 0.6856, 0.0671]], "relaxed_in": "r²SCAN", "starting_structure": "a calculated one from the Materials Project"}, "values": {"bulk_modulus_GPa": 66.7, "shear_modulus_GPa": 44.3, "young_modulus_GPa": 109, "poisson_ratio": 0.23, "elastically_stable": true, "elastic_constants_GPa": {"C11": 101, "C12": 12.4, "C13": 66.7, "C22": 132, "C23": 49.0, "C33": 180, "C44": 44.0, "C55": 45.7, "C66": 46.8, "C15": 15.9, "C25": 11.6, "C35": 13.3, "C46": 7.7}, "density_g_per_cm3": 3.07, "hydrostatic_bulk_modulus_GPa": 59.0, "bulk_modulus_bounds_GPa": [59.0, 74.4], "shear_modulus_bounds_GPa": [42.3, 46.3], "universal_anisotropy_index": 0.74, "bulk_over_shear_modulus": 1.51, "young_moduli_along_x_y_z_GPa": [73.4, 117, 123], "linear_compressibilities_along_x_y_z_per_TPa": [9.49, 6.92, 0.54], "longitudinal_sound_speed_km_per_s": 6.4, "transverse_sound_speed_km_per_s": 3.8, "mean_sound_speed_km_per_s": 4.21, "debye_temperature_K": 543, "minimum_lattice_thermal_conductivity_W_per_m_K": 1.5}, "measured": ["Measured on Ca2MgSi2O7 (P-421m): bulk modulus 93.5 GPa (powder, synchrotron X-ray diffraction).", "Measured on Ca2MgSi2O7 (melilite, P-421m): density 2.9375 g/cm³ (298 K, X-ray density).", "Measured on Ca2MgSi2O7 (akermanite, P-421m): density 2.94 g/cm³ (from specific gravity).", "Measured on Ca2MgSi2O7 (akermanite, P-421m): density 2.94 g/cm³ (mineral specific gravity)."], "ground_state": {"method": "r²SCAN", "program": "dft", "energy_above_hull_meV_per_atom": 20, "magnetic_order": "none"}, "run_times": {"this_property": ["r²SCAN relaxation in a fixed cell for the elastic constants, 9 runs (48 atoms, 36 k-points): from 26 s (3 steps) to 51 s (6 steps) on 16 vCPUs (AMD EPYC), summing to 6.0 min."]}}